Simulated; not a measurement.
{"formula": "NiAu6Zn2", "space_group": "C2/m", "property": "Bader charges", "method": {"name": "r²SCAN, with Bader's analysis of the density", "program": "our DFT code", "known_error": "In our tests on over 100 crystals, our DFT code's and VASP's mean charges of an element differed by 0.01 e in the median, and by about 0.3 e at most, in perchlorates, where our DFT code's match a calculation with all the electrons."}, "notes": ["Sites are numbered by element in the order of the structure's list, and are given only where an element's atoms differ by 0.05 e or more.", "A Bader charge is not an oxidation state: in a salt it's usually smaller, and in an alloy it also counts how the atoms share the space.", "Our own script averages the atoms' charges, and gives any maximum of the density on a bond between two like atoms of a non-metal or metalloid to those atoms.", "Electrons between the atoms, as in an electride, count as an atom's unless the density has a maximum there.", "The values leave out spin–orbit coupling."], "structure": {"cell": {"a": 8.612, "b": 4.088, "c": 8.424, "beta": 104.65}, "sites": [["Ni", "2a", 0, 0, 0], ["Au", "4i", 0.0015, 0, 0.6876], ["Au", "4i", 0.3331, 0, 0.4423], ["Au", "4i", 0.3372, 0, 0.096], ["Zn", "4i", 0.3356, 0, 0.7819]], "relaxed_in": "r²SCAN", "starting_structure": "a calculated one from the Alexandria database"}, "values": {"mean_charges_e": {"Ni": 0.25, "Au": -0.27, "Zn": 0.69}, "charges_of_unlike_sites_e": {"Au1": -0.28, "Au2": -0.18, "Au3": -0.36}, "mean_basin_volumes_Å3": {"Ni": 11.6, "Au": 18.3, "Zn": 11.1}}, "ground_state": {"method": "r²SCAN", "program": "our DFT code", "energy_above_hull_meV_per_atom": 38, "magnetic_order": "none"}, "run_times": {"this_property": ["Our DFT code, r²SCAN single point with Bader charges (9 atoms, 576 k-points): 20 s on 16 vCPUs (AMD EPYC)."]}}